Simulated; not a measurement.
{"formula": "Sr2CrReO6", "space_group": "Fm-3m", "property": "surface energy and work function", "of": {"face": "(1 1 0)", "termination": "half a plane of O, with Sr2CrReO2 at 1.38 Å beneath it as cut"}, "method": {"name": "r²SCAN on a slab", "program": "dft", "known_error": "In our r²SCAN tests on four faces of Fe and Ni, work functions were 0.25 to 1.0 eV too low, and Fe's mean surface energy matched measurement; other magnets' are untested."}, "notes": ["The slab was started in the crystal's magnetic order, and no other was tried at the face.", "The surface stress is rough: in our test on one face of a metal, it went from 0.8 to 1.9 N/m with the mesh and the thickness.", "The moments are sizes, for each element's outermost atoms, however deep those lie. Each is within a sphere whose radius is about 0.4 of its atom's shortest bond, so a change in that bond at the face changes the value by that alone.", "The cut leaves half of one plane on each side, and a face that ends in a whole plane can have very different values.", "The cut breaks 27.8 Sr–O (2.76 Å) and 9.3 Cr–O (1.96 Å) bonds per nm², for the two new faces together.", "The slab's atoms weren't shaken in DFT, so any distortion that orders the orbitals at the face may have been missed. In our tests with a U on six faces whose ions have a choice of orbitals, shaking lowered two surface energies, by 12 and 23%.", "The slab is bare and stoichiometric. A learned potential (PET-OMat) chose its cut and starting positions, from which r²SCAN relaxed it, with its middle held. A reconstruction may have been missed, and no other thickness was tried.", "The values leave out spin–orbit coupling.", "The remaining notes are on the crystal's structure and ground state.", "Without a U, r²SCAN can turn an insulating oxide or halide with moments into a metal.", "The magnetic orders were compared without spin–orbit coupling, which is strong on Re, and can change which is lowest.", "r²SCAN can give a metal moments that are too large, or that the real one lacks, and can choose the wrong order."], "caution": "Some of these results are doubtful; see the notes after them.", "values": {"surface_energy_J_per_m2": 1.48, "work_function_eV": 3.86, "tensile_surface_stress_averaged_over_directions_N_per_m": -0.6, "outer_atoms_move_out_from_slab_middle_A": {"O": -0.16}, "moment_within_spheres_of_topmost_atoms_μB": {"Cr": 2.25, "Re": 0.32}, "their_moment_within_spheres_in_the_crystal_μB": {"Cr": 2.19, "Re": 0.82}}, "structure": {"cell": {"a": 7.809}, "sites": [["Sr", "8c", 0.25, 0.25, 0.25], ["Cr", "4a", 0, 0, 0], ["Re", "4b", 0.5, 0.5, 0.5], ["O", "24e", 0.2505, 0, 0]], "relaxed_in": "r²SCAN", "starting_structure": "a calculated one from the Materials Cloud three-dimensional crystals database, as copied in the data set Massive Atomic Diversity", "slab": {"atoms": 40, "thickness_A": 11.0, "surface_cell": {"a": 5.52, "b": 7.81, "gamma": 90.0}}}, "ground_state": {"method": "r²SCAN", "program": "dft", "energy_above_hull_meV_per_atom": 0, "magnetic_order": "ferrimagnetic"}, "notes_on_the_results": {"notes": ["In r²SCAN+U (U = 1 eV on Cr) the crystal is a metal. Here it's relaxed and cut without the U, which our slabs keep only for closed shells, or for magnets with a clear gap. The slab's d or f electrons may still have settled in other orbitals than the crystal's, which isn't checked directly."]}, "run_times": {"this_property": ["The learned potential PET-OMat, first guess at the structure, which DFT may not use (10 atoms): 10 s on 4 vCPUs (AMD EPYC).", "The learned potential PET-OMat, screening and relaxations of candidate slabs, 3 runs (at most 96 atoms): from 54 s (1 face) to 3.9 min (8 faces) on 16 vCPUs, summing to 7.2 min.", "r²SCAN relaxation in a fixed cell, 4 runs (spin-polarised, cell with vacuum): from 1.8 min (30 atoms, 49 k-points, 9 steps) to 3.5 min (60 atoms, 28 k-points, 12 steps) on 16 vCPUs (Intel Xeon), summing to 10 min.", "r²SCAN single point, 7 runs (spin-polarised): from 30 s (30 atoms, 100 k-points, cell with vacuum) to 3.9 min (20 atoms, 900 k-points) on 16 vCPUs, summing to 12 min.", "r²SCAN single point (10 atoms, 1,500 k-points, spin-polarised): 2.3 min on 4 vCPUs (Intel Xeon).", "Together these used 7.8 vCPU-hours.", "These runs were for 4 cuts of its faces together."]}}